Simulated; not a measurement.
{"formula": "YPtP", "space_group": "P-6m2", "property": "pair of antisites", "of": {"defect": "Pt and Y on each other's sites", "charge": 0}, "method": {"name": "r²SCAN supercell, relaxed in a fixed cell", "program": "dft", "known_error": "It wasn't checked against measurement; in our tests larger cells changed it by up to 0.52 eV, and may change it by more where the two atoms aren't neighbours or leave their sites."}, "notes": ["Two nearby atoms of unlike elements, from among Pt and Y, were exchanged in a supercell of 48 atoms that repeats every 10.6 Å, and all atoms were relaxed in the fixed cell.", "The values leave out spin–orbit coupling."], "structure": {"cell": {"a": 4.101, "c": 3.92}, "sites": [["Y", "1a", 0, 0, 0], ["Pt", "1d", "1/3", "2/3", 0.5], ["P", "1f", "2/3", "1/3", 0.5]], "relaxed_in": "r²SCAN", "starting_structure": "a calculated one from the Materials Project"}, "values": {"energy_to_exchange_two_nearby_atoms_eV": 6.5}, "ground_state": {"method": "r²SCAN", "program": "dft", "energy_above_hull_meV_per_atom": 0, "magnetic_order": "none"}, "notes_on_the_results": {"notes": ["The cheapest pair that stays exchanged is Pt–Y (5.12 Å), whose exchange takes 6.50 eV.", "The mean distance to the atoms that were nearest to each site goes from 2.37 to 2.78 Å with Y on Pt's site (3 P) and from 3.07 to 3.16 Å with Pt on Y's site (6 Pt and 6 P, which end at 2.40 to 4.04 Å). Those atoms are each site's nearest before the swap, and needn't be so afterwards. The distances that shorten by 0.4 Å or more, to under 3.6 Å, are 1 Pt–Y from 4.10 to 3.02 Å, 1 Pt–Y from 3.92 to 3.19 Å, 3 P–Pt from 3.07 to 2.42 Å, 2 Pt–Y from 4.10 to 3.26 Å, 1 Pt–Y from 4.10 to 3.37 Å, 1 P–Y from 4.58 to 3.42 Å and 3 more, which may include new bonds. In all, 1 Pt, 1 Y and 1 P move by 1.0 to 1.3 Å.", "The final run's finer k-points raised the swap's energy by 0.17 eV, which is included. A learned potential (PET-OMat) gave DFT its first guess. It also pushed the atoms around this pair to look for other minima, and the lowest that it reached in that way led DFT to the form that counts. Also relaxed: Pt–Y (5.12 Å) from its first guess, 0.47 eV higher. That comparison is only on the relaxation's coarser k-points. Pt–Y (3.07 Å) doesn't count, since on relaxing one of the two atoms goes back to its own site. But the exchange of Pt–Y (3.07 Å) then leaves another defect, with an atom of Pt 2.9 Å from the nearest Pt site. That takes only about 2.2 eV, on the relaxation's k-points and with no further check, so the crystal may disorder more easily than its swap suggests."]}, "run_times": {"this_property": ["The learned potential PET-OMat, relaxations of a supercell with an antisite pair, 2 runs (48 atoms, 1 defect position): 19 to 31 s each on 16 vCPUs (Intel Xeon).", "r²SCAN relaxation in a fixed cell, 4 runs (48 atoms, 16 k-points): from 43 s (5 steps) to 97 s (16 steps) on 16 vCPUs (AMD EPYC), summing to 4.2 min.", "r²SCAN single point, 7 runs (48 atoms): from 46 s (16 k-points, spin-polarised) to 3.1 min (192 k-points) on 16 vCPUs (AMD EPYC), summing to 8.8 min.", "r²SCAN single point, 2 runs (3 atoms): 6 s (256 k-points) and 15 s (3,072 k-points) on 4 vCPUs (AMD EPYC).", "Together these used 3.7 vCPU-hours.", "Its runs, timed or not, include those on the perfect crystal."]}}